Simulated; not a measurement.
{"formula": "BiCuW2O8", "space_group": "P-1", "property": "point defect", "of": {"defect": "Bi on W's site"}, "method": {"name": "HSE06 supercell at one k-point, with the atoms held where r²SCAN left them after a search in PBEsol, and corrected for its size", "program": "VASP 6.6.1, with our DFT code for the band gap and the permittivities, and pydefect 0.10.1 for the correction"}, "notes": ["Charges from +1 to −1 were calculated, in a supercell of 60 atoms whose images lie 9.5 Å apart. There, at one mean-value k-point, away from Γ, VASP relaxed eleven defect structures with PBEsol, and then, with r²SCAN, the best at each charge that the defect held. A relaxation stops, often at its first step in the second functional, once it is predicted to gain under 4 meV more in the first or 8 meV in the second, and that gain is counted. One that runs out of steps may have up to 50 meV left. The size correction (after Kumagai and Oba) uses a static permittivity of 20 to 78 by axis. Of two sites it is on the one that is lowest at a charge of −1, by 0.00 eV in PBEsol. Its other charges were started only there, and on another site its levels may differ.", "The remaining notes are on the crystal's structure and ground state.", "A measured crystal that otherwise matches it is reported with a distortion to a lower symmetry, which the calculated one lacks.", "r²SCAN binds monovalent Cu in oxides too weakly against divalent Cu and the metal, by about 0.1 eV for each Cu atom in our test against measurement. So it makes Cu₂O unstable against CuO and Cu, though the real one is stable.", "r²SCAN puts Cu's and Ag's filled d levels too high, so such a compound's gap is typically 0.8 to 1.5 eV too narrow, and can close.", "With spin–orbit coupling a gap in r²SCAN is usually too narrow, so it needn't be nearer the real one than the gap without."], "caution": "Some of these results are doubtful; see the notes after them.", "structure": {"cell": {"a": 5.01, "b": 6.052, "c": 6.161, "alpha": 109.45, "beta": 92.08, "gamma": 112.49}, "sites": [["Bi", "1a", 0, 0, 0], ["Cu", "1f", 0.5, 0, 0.5], ["W", "2i", 0.2443, 0.4767, 0.6667], ["O", "2i", 0.003, 0.254, 0.7759], ["O", "2i", 0.032, 0.6899, 0.6623], ["O", "2i", 0.4608, 0.2968, 0.5227], ["O", "2i", 0.4965, 0.7255, 0.9244]], "relaxed_in": "r²SCAN", "starting_structure": "a measured one from the Crystallography Open Database"}, "values": {"stable_charges": null, "transition_levels": null}, "ground_state": {"method": "r²SCAN", "program": "our DFT code", "energy_above_hull_meV_per_atom": 28, "magnetic_order": "none"}, "notes_on_the_results": {"notes": ["VASP then ran HSE06 on two of the defect's structures and on the perfect cell, with the atoms held. Those are the states that were stable in r²SCAN or might become so, and the hybrid hasn't tested any other charge. The valence-band top is the perfect cell's highest level, moved by r²SCAN's step from its k-point to the true top, and the gap of 2.3 eV is HSE06's by our DFT code. These values leave out spin–orbit coupling, which narrows the ground state's gap by 0.41 eV.", "Its levels in HSE06 aren't settled, since not every run finished soundly.", "Counting from the valence-band top, the study from r²SCAN's energies, in the same gap, has (0/−1) not settled.", "These further numbers aren't settled. HSE06 has only a state at a charge of 0, and so no level.", "The remaining notes are on the crystal's structure and ground state.", "The crystal's relaxation began in space group P1 with 12 atoms in the primitive cell, and ended within 0.03 Å of the higher symmetry of space group P-1."], "on_the_method": {"known_error": "This sort of defect wasn't checked systematically, but donors' levels deeper than 0.1 eV were 0.3 eV from measured ones on average, and anion vacancies' 0.5 eV."}}, "run_times": {"this_property": ["Our DFT code, r²SCAN single point (12 atoms, 64 k-points): 11 s on 4 vCPUs (AMD EPYC).", "Our DFT code, r²SCAN single point (12 atoms, 240 k-points): 10 s on 16 vCPUs (AMD EPYC).", "Our DFT code, HSE06 single point with band energies (12 atoms, 120 k-points, bands at 5 k-points): 4.8 min on 16 vCPUs (AMD EPYC).", "Our DFT code, r²SCAN single point with band energies (12 atoms, 120 k-points, bands at 4 k-points): 25 s on 4 vCPUs (AMD EPYC).", "Our DFT code, r²SCAN DFPT Γ-point phonons, permittivity and Born charges with their ground state (12 atoms, 150 k-points, further k-points of its own for the field's response): 81 s on 16 vCPUs (AMD EPYC).", "pydefect, finite-size charge corrections, 9 runs: 2 to 3 s each on 4 vCPUs, summing to 24 s.", "Its runs, timed or not, include those on the perfect crystal, and the semilocal search for the defect's structures."]}}